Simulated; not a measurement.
{"formula": "Na2Mg2NiH6", "space_group": "Pnma", "property": "point defect", "of": {"defect": "Ni vacancy"}, "method": {"name": "r²SCAN supercell at one k-point, searched from several starting structures in PBEsol, corrected for its size, and set against HSE06's band edges", "program": "VASP 6.6.1, with our DFT code for the band edges and the permittivity, and pydefect 0.10.1 for the correction"}, "notes": ["Charges from +2 to −2 were calculated, in a supercell of 88 atoms whose images lie 9.9 Å apart. There, at one mean-value k-point, away from Γ, VASP relaxed 16 defect structures with PBEsol, and then, with r²SCAN, the best at each charge that the defect held. A relaxation stops, often at its first step in the second functional, once it is predicted to gain under 4 meV more in the first or 8 meV in the second, and that gain is counted. One that runs out of steps may have up to 50 meV left. The size correction (after Kumagai and Oba) uses a static permittivity of 8.9 to 15.4 by axis.", "The remaining notes are on the crystal's structure and ground state.", "The gap in r²SCAN is typically 20 to 30% too narrow, by our tests."], "caution": "Some of these results are doubtful; see the notes after them.", "structure": {"cell": {"a": 11.311, "b": 8.36, "c": 5.345}, "sites": [["Na", "4c", 0.1063, 0.25, 0.0447], ["Na", "4c", 0.3287, 0.25, 0.5648], ["Mg", "8d", 0.1272, 0.5077, 0.5635], ["Ni", "4c", 0.4998, 0.25, 0.9443], ["H", "4c", 0.132, 0.25, 0.4731], ["H", "4c", 0.4088, 0.25, 0.1653], ["H", "8d", 0.0217, 0.6035, 0.2664], ["H", "8d", 0.2234, 0.4843, 0.8711]], "relaxed_in": "r²SCAN", "starting_structure": "a measured one from the Crystallography Open Database"}, "values": {"host_band_gap_eV": 2.6, "stable_charges": [2, 0], "transition_levels": [{"charges": "+2/0", "above_valence_band_eV": 0.05, "below_conduction_band_eV": 2.55}], "formation_energy_with_fermi_level_at_valence_band_top_eV": {"+2": 0.8, "+1": 1.59, "0": 0.9, "-1": 3.55, "-2": 6.29}, "formation_energy_with_fermi_level_in_mid_gap_eV": 0.9, "growth_for_these_energies": {"chemical_potentials_from_elements_at_0_K_eV": {"Ni": -0.33}, "in_equilibrium_with": ["solid NaH from the Materials Project", "solid Mg₂Ni from the Materials Project", "solid NaMgH₃ from the Materials Project"]}, "opposite_growth": {"chemical_potentials_from_elements_at_0_K_eV": {"Ni": -0.21}, "in_equilibrium_with": ["solid NaH from the Materials Project", "solid Mg₂Ni from the Materials Project", "solid MgNi₂ from the Materials Project"], "adds_to_formation_energy_eV": 0.12}}, "ground_state": {"method": "r²SCAN", "program": "our DFT code", "energy_above_hull_meV_per_atom": 0, "magnetic_order": "none"}, "notes_on_the_results": {"notes": ["Aligned by the mean electrostatic potential, HSE06's valence-band top lies 0.54 eV below r²SCAN's, and its conduction-band bottom 0.09 eV above r²SCAN's, whose gap is 1.97 eV with the supercell's settings. Unless it is said below, a deep level stays put while those edges move, so its depth changes by that edge's shift.", "The level (+2/0) takes more than one electron at once (negative U), and there the charge +1 lies 0.74 eV higher. No negative state was found to be stable in the gap (though the crossing (0/−1) lies only 0.05 eV inside the conduction band).", "At a charge of 0, its 4 nearest H (at first 1.57 Å away) move about 0.15 Å outwards. At a charge of +2, one H atom nearby moves 1.0 Å, and then has 1 H at 0.77 Å, while one other H atom moves 0.9 Å.", "At a charge of −2 it or the atoms near it can rearrange, but the best such structure that was found misses being stable by 0.19 eV where it comes nearest: its 4 nearest H (at first 1.57 Å away) move by up to 0.2 Å outwards and 0.1 Å inwards.", "By these energies the crystal can't form from H₂ at 1000 K and 1 bar (−0.71 eV for H), so the growth that needs the least of that gas is taken, whether or not it is the best.", "That near the valence-band top, and at so high a charge, (+2/0) may not lie in the gap at all, given the error of the correction for the cell's size.", "The level (+2/0) lies inside r²SCAN's own valence band, and would leave the gap if it moved with that edge to HSE06's. Only the nearest neighbours are listed, so longer bonds may be left out. In such a compound of Ni, HSE06's gap may be too wide as well as too narrow, and the levels' depths err with it. The edges' error also passes into the formation energies of charged states, and of those with a shallow or localised carrier."], "on_the_method": {"known_error": "This sort of defect wasn't checked systematically, but donors' levels deeper than 0.1 eV were 0.4 eV from measured ones on average, and anion vacancies' 0.6 eV; formation energies were 0.5 eV off for Schottky and Frenkel pairs, nearly all in halides, and a like calculation of neutral oxygen vacancies was 0.8 eV off."}}, "run_times": {"this_property": ["Our DFT code, r²SCAN single point (44 atoms, 24 k-points): 22 s on 4 vCPUs (AMD EPYC).", "Our DFT code, HSE06 single point with band energies (44 atoms, 30 k-points, bands at 3 k-points): 2.3 min on 32 vCPUs (AMD EPYC).", "Our DFT code, r²SCAN single point with band energies (44 atoms, 54 k-points, bands at 4 k-points): 10 s on 16 vCPUs (AMD EPYC).", "Our DFT code, r²SCAN DFPT Γ-point phonons, permittivity and Born charges with their ground state (44 atoms, 36 k-points, further k-points of its own for the field's response): 2.5 min on 16 vCPUs (AMD EPYC).", "pydefect, finite-size charge corrections, 16 runs: 2 to 3 s each on 4 vCPUs (AMD EPYC), summing to 34 s.", "Its runs, timed or not, include those on the perfect crystal, and any on an element, but not those behind its hull of competing phases."]}}